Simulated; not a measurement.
{"formula": "Sr5PbO6", "space_group": "C2/m", "property": "band gap", "method": {"name": "HSE06, without phonons or spin–orbit coupling, but for the values that name the coupling", "program": "dft", "known_error": "In our tests on 56 compounds of Tl, Pb or Bi, HSE06 without spin–orbit coupling missed the measured gap by 0.5 eV on average, and was usually too wide."}, "notes": ["The change that spin–orbit coupling makes to the gap is from HSE06 made self-consistent with it.", "In our tests on 16 gaps under 4 eV, HSE06 with the coupling was 0.2 eV narrower than measured on average, and it can be 1 eV narrower in an ionic crystal.", "Coordinates of k are in the reciprocal axes of the conventional cell."], "values": {"band_gap_eV": 4.18, "gap_type": "indirect", "valence_top_at": "zone-boundary point k = (0, 0, 0.5)", "conduction_bottom_at": "zone-boundary point k = (0, 1, 0)", "least_direct_gap_eV": 4.22, "least_direct_gap_at": "zone-boundary point k = (0, 0, 0.5)", "band_gap_with_spin_orbit_eV": 3.77, "gap_type_with_spin_orbit": "direct, or nearly so", "least_direct_gap_with_spin_orbit_eV": 3.77}, "structure": {"cell": {"a": 6.33, "b": 10.96, "c": 6.326, "beta": 109.49}, "sites": [["Sr", "2a", 0, 0, 0], ["Sr", "4g", 0, 0.335, 0], ["Sr", "4h", 0, 0.167, 0.5], ["Pb", "2d", 0, 0.5, 0.5], ["O", "4i", 0.2442, 0, 0.7546], ["O", "8j", 0.2451, 0.1704, 0.2461]], "relaxed_in": "r²SCAN", "starting_structure": "a calculated one from the Alexandria database"}, "ground_state": {"method": "r²SCAN", "program": "dft", "energy_above_hull_meV_per_atom": 18, "band_gap_eV": 3.45, "band_gap_with_spin_orbit_eV": 3.13, "magnetic_order": "none"}, "run_times": {"this_property": ["HSE06 single point with band energies, 2 runs (12 atoms, 3×3×3 k-mesh): 11 s (bands at 2 k-points) and 17 s (bands at 8 k-points) on 16 vCPUs.", "HSE06+SOC single point with band energies (12 atoms, 3×3×3 k-mesh, bands at 2 k-points): 59 s on 16 vCPUs (AMD EPYC).", "Together these used 23 vCPU-minutes."]}}